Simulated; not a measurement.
{"formula": "V5NiRh6", "space_group": "Immm", "property": "magnetic ground state among collinear orders", "method": {"name": "r²SCAN", "program": "dft", "known_error": "On metals of V to Ni other than oxides and halides in our tests, it told rightly whether a magnet has a net moment or is an antiferromagnet in 82 of 96, made strong magnets' net moments 14% too large on average, and gave moments to 13 of 22 that have no magnetic order. Its competing phases and elements may have used any of our builds. Put on one zero, their energies agreed within 0.13 meV per atom in nine of ten, but about one magnetic run in fifty ended in another state."}, "notes": ["The moments are spins alone, and a site's is that within a sphere whose radius is about 0.4 of its atom's shortest bond.", "A label such as V1 counts that element's sites, in the structure's order.", "Plain r²SCAN's moments in the antiferromagnetic metals that we tested were about right where the measured ones are large, but 1 to 2 μB too high where those are about 2 μB or less. Plain r²SCAN also gives moments, small or large, to many metals that have no magnetic order."], "caution": "Some of these results are doubtful; see the notes after them.", "structure": {"cell": {"a": 3.864, "b": 7.159, "c": 11.466}, "sites": [["V", "2a", 0, 0, 0], ["V", "4i", 0, 0, 0.3296], ["V", "4j", 0.5, 0, 0.1548], ["Ni", "2d", 0.5, 0, 0.5], ["Rh", "4h", 0, 0.2395, 0.5], ["Rh", "8l", 0, 0.2576, 0.1664]], "relaxed_in": "r²SCAN", "starting_structure": "a calculated one from the Alexandria database"}, "values": {"magnetic_order": "antiferromagnetic", "kind_of_order_is_decided_in_this_method": false, "net_moment_μB_per_formula_unit": 0.0, "site_moments_μB": {"V1": [0.86, -0.86], "V2": [0.4, -0.4], "V3": [0.67, -0.67], "Ni": [0.48, -0.48], "Rh1": [0.06, -0.06]}, "list_of_orders": [{"order": "the ground state's order (spins opposed in all of the V1–V3 pairs at 2.62 Å, none of the Ni–V2 pairs at 2.75 Å and none of the V3–V3 pairs at 3.86 Å)", "energy_meV_per_magnetic_atom": -3.8}, {"order": "spins opposed in all of the V1–V3 pairs at 2.62 Å, all of the Ni–V2 pairs at 2.75 Å and none of the V3–V3 pairs at 3.86 Å", "energy_meV_per_magnetic_atom": 0}, {"order": "spins opposed in half of the V1–V3 pairs at 2.62 Å, half of the Ni–V2 pairs at 2.75 Å and none of the V3–V3 pairs at 3.86 Å", "energy_meV_per_magnetic_atom": 1.5}]}, "ground_state": {"method": "r²SCAN", "program": "dft", "energy_above_hull_meV_per_atom": 30}, "notes_on_the_results": {"notes": ["By their coarse meshes of k-points, the list's energies can be several meV off.", "The magnetic order is undecided, since the lowest states are too close to rank with confidence. One of them has a net moment of 0.7 μB per formula unit, and the values are for another. Spins are opposed in all of the V1–V3 pairs at 2.62 Å and in none of the V3–V3 pairs at 3.55 Å. The spins form alternating (100) layers, 1.9 Å apart.", "This is the lowest state found from 41 collinear starts. The list's distances and energies, per magnetic atom, are from rougher runs with fewer k-points, on the structure relaxed from parallel spins. With the full k-points, and relaxed only where that promised a gain, this state lies 4.9 meV per magnetic atom below the state that parallel spins led to. Relaxing this order promised next to no gain, so its structure is the one to which the parallel start relaxed. Some spins of a parallel start turned over by themselves, so there is no relaxed parallel state to compare with. The list leaves out further states, from +9.4 up. The atoms that count as magnetic here are 3/5 of the V and all of the Ni."]}}